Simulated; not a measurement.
{"title": "H* + H* → H₂(g), at neighbouring atoms of two dimers in one row (Ge–H and Ge–H) on Ge(001)-2×1, with one P atom as the first atom's partner in its dimer", "sort": "recombinative desorption", "process": "epitaxy on Ge from the vapour, or its doping, pretreatment or contamination", "equation": "H* + H* → H₂(g)", "surface": "Ge(001)-2×1, with one P atom as the first atom's partner in its dimer: rows of dimers, eight to a cell. It is clean but for the reacting site. The site is neighbouring atoms of two dimers in one row (Ge and Ge), which each bear H. In the equation, * marks a group on the surface.", "series": [{"series": "recombinative desorption, as the crystal changes (reaction: H* + H* → H₂(g); face: (001)-2×1; cover of the other sites: none; site: neighbouring atoms of two dimers in one row; a guest atom: with one P atom as the first atom's partner in its dimer)", "what_changes": "the crystal", "here": "Ge, at neighbouring atoms of two dimers in one row (Ge–H and Ge–H)"}, {"series": "recombinative desorption, as a guest atom changes (reaction: H* + H* → H₂(g); crystal: Ge; face: (001)-2×1; cover of the other sites: none; at neighbouring atoms of two dimers in one row (Ge–H and Ge–H))", "what_changes": "a guest atom", "here": "with one P atom as the first atom's partner in its dimer"}, {"series": "recombinative desorption, as the reaction changes (crystal: Ge; face: (001)-2×1; cover of the other sites: none; site: neighbouring atoms of two dimers in one row; a guest atom: with one P atom as the first atom's partner in its dimer)", "what_changes": "the reaction", "here": "H* + H* → H₂(g), at neighbouring atoms of two dimers in one row (Ge–H and Ge–H)"}, {"series": "recombinative desorption, as the cover of the other sites changes (reaction: H* + H* → H₂(g); crystal: Ge; face: (001)-2×1; a guest atom: with one P atom as the first atom's partner in its dimer; at neighbouring atoms of two dimers in one row (Ge–H and Ge–H))", "what_changes": "the cover of the other sites", "here": "none"}], "method": {"slab": "The slab has 7 atomic layers, and was built at the bulk's r²SCAN+rVV10 lattice constants. Its lowest two layers are held, as is the underside's ending of H. The top's reconstruction and cover were chosen, and weren't tested against others. For this record DFT relaxed all but the 64 held atoms of the slab's 146 (Ge₁₁₁PH₃₄), in a periodic cell of 16.00 by 16.00 Å at 90° (2.56 nm²) that is 25 Å high.", "dft": "Plane-wave PAW DFT in our DFT code, with a cutoff of 510 eV (around which the plane waves fade out), the single k-point (0.25, 0.25), Gaussian smearing of 0.02 eV and a dipole correction. Each gas is one molecule in a box, at the same cutoff. Structures were converged on r²SCAN+rVV10's own forces, to 0.03 eV/Å unless a doubt says otherwise, by our optimiser, in which a learned potential only chooses the next point. Each energy is then a single point with a search for lower electronic states, magnetic ones included. The values in HSE06-D3(BJ), rev-vdW-DF2 and RPBE are such single points on r²SCAN+rVV10's structures, and not those methods' own minima or saddles. RPBE has no dispersion term, so can put a state that dispersion binds, as it does a large adsorbed molecule, far too high.", "search": "Paths were searched with the potential PET-MAD (PET-MAD-S 1.6, learned from r²SCAN without spin), with D3(BJ) added. From 1 choice of reacting atoms it relaxed 95 poses with the bonds half made, tried to climb from 1 of them to saddles, and drove the bonds from 10 other starts, and found 11 paths, repeats included. One of the lowest paths was then tried in DFT. Each saddle has a negative curvature in DFT, and was followed down on both sides. A lower path, or another reaction altogether, may exist.", "zero_point_terms": "They are harmonic, from the vibrations of 9 atoms at and around the reacting bonds, with all the others held. Each is for r²SCAN+rVV10's own states, and needn't suit a method whose value is between others.", "warnings": "The optimiser's points go through the program's interface for dynamics, which can warn of a trajectory's energy whenever the search jumps to an unrelated structure. A real change of electronic state at a given structure shows against its single point, and is then listed as a doubt."}, "known_errors": ["This sort of step missed our check against measurements. Against 6 measured barriers to the desorption of H₂ from Si, Ge and diamond, and of HCl and HBr from Ge, with zero-point terms added and the lowest of our mechanisms for each, r²SCAN+rVV10 was off by 0.33 eV on average (15% of their mean size), and too high in 4. On the same structures the error was 0.34 eV (15%) in HSE06-D3(BJ), 0.43 eV (19%) in rev-vdW-DF2, 0.49 eV (21%) in RPBE. Of 8 differences over 0.3 eV between those cases, r²SCAN+rVV10 had the right sign in 8, and was off by 0.63 eV (39%) on average. Most of the references rest on desorption peaks with an assumed prefactor, and are uncertain by about 15%. The largest misses, on diamond, are each for one mechanism. ", "In 94 random steps of this kind, a second search with two to four times the tries found a path more than 0.1 eV lower, or one with no barrier, in 6, where barriers averaged 1.0 eV. Six slower ones hadn't ended, and neither search can find a mechanism that wasn't among its routes.", "On our structures, mostly of non-metals, VASP's single points repeated 133 of r²SCAN+rVV10's barriers to 0.008 eV on average (1% of their mean size), and 159 reaction energies to 0.012 eV (1%). A finer k-mesh moved such values by under 0.01 eV on average (under 1%), and by 0.17 eV at most.", "Energies are electronic ones, extrapolated to no smearing, with no zero-point, thermal or entropy terms and no spin–orbit coupling. They hold for this slab and coverage, and the slab's size wasn't varied for this case."], "reacting_bonds": {"site_and_mechanism": "the two groups join and leave", "bonds_to_form": ["H145–H146"], "bonds_to_break": ["Ge11–H145", "Ge15–H146"]}, "outcome": "One saddle was found on the path.", "values": [{"quantity": "barrier", "definition": "The energy of the saddle less that of the surface before the step.", "eV": {"r²SCAN+rVV10": 1.63, "HSE06-D3(BJ)": 1.71, "rev-vdW-DF2": 1.33, "RPBE": 1.39}, "agreement": "The slab's 3 methods with dispersion span 0.38 eV, or 23% of r²SCAN+rVV10's value.", "zero_point_term_to_add_eV": {"r²SCAN+rVV10": -0.1}}, {"quantity": "reverse barrier", "definition": "The energy of the saddle less that of the path's end.", "eV": {"r²SCAN+rVV10": 0.25, "HSE06-D3(BJ)": 0.35, "rev-vdW-DF2": 0.42, "RPBE": 0.49}, "agreement": "The slab's 3 methods with dispersion span 0.17 eV, or 68% of r²SCAN+rVV10's value.", "zero_point_term_to_add_eV": {"r²SCAN+rVV10": -0.01}}, {"quantity": "reaction energy", "definition": "The energy of the products apart less that of the surface before the step. It's negative where the step releases energy. The surface after is the lowest of 3 relaxed forms.", "eV": {"r²SCAN+rVV10": 1.39, "HSE06-D3(BJ)": 1.41, "rev-vdW-DF2": 0.94, "RPBE": 0.89}, "agreement": "The slab's 3 methods with dispersion agree on the sign, and span 0.47 eV, or 34% of r²SCAN+rVV10's value. RPBE, without dispersion, has the same sign as r²SCAN+rVV10.", "zero_point_term_to_add_eV": {"r²SCAN+rVV10": -0.14}}, {"quantity": "reaction energy before anything leaves", "definition": "The energy of the path's end less that of the surface before the step.", "eV": {"r²SCAN+rVV10": 1.38, "HSE06-D3(BJ)": 1.37, "rev-vdW-DF2": 0.9, "RPBE": 0.9}, "agreement": "The slab's 3 methods with dispersion agree on the sign, and span 0.48 eV, or 35% of r²SCAN+rVV10's value. RPBE, without dispersion, has the same sign as r²SCAN+rVV10.", "zero_point_term_to_add_eV": {"r²SCAN+rVV10": -0.09}}, {"quantity": "desorption energy of what leaves", "definition": "The energy of the products apart less that of the path's end. It includes the surface's relaxation afterwards, and no barrier to it was searched for.", "eV": {"r²SCAN+rVV10": 0.01, "HSE06-D3(BJ)": 0.04, "rev-vdW-DF2": 0.04, "RPBE": -0.01}, "agreement": "The slab's 3 methods with dispersion agree on the sign, and span 0.03 eV.", "zero_point_term_to_add_eV": {"r²SCAN+rVV10": -0.05}}], "rate_constants": {"about": "log₁₀ of rates in s⁻¹ over one saddle at one site, by harmonic transition-state theory. Each takes its method's energies, and r²SCAN+rVV10's quantum vibrations of the atoms that the zero-point terms cover, with those under 50 cm⁻¹ raised to that. The spread is that of the methods with dispersion. It isn't the whole error, since tunnelling, other paths, anharmonic motion and the other atoms' entropy are left out. None is given where a barrier is too low for the theory, or from a molecule that the method binds by under 3kT. They haven't been checked against measurements, and aren't rates of growth or etching.", "tables": [{"of": "From the surface before the step over the saddle.", "rates": [{"celsius": 300, "log10_per_second": {"r²SCAN+rVV10": -0.4, "HSE06-D3(BJ)": -1.1, "rev-vdW-DF2": 2.3, "RPBE": 1.7}, "spread_in_decades": 3.4}, {"celsius": 400, "log10_per_second": {"r²SCAN+rVV10": 1.7, "HSE06-D3(BJ)": 1.1, "rev-vdW-DF2": 3.9, "RPBE": 3.4}, "spread_in_decades": 2.8}, {"celsius": 500, "log10_per_second": {"r²SCAN+rVV10": 3.2, "HSE06-D3(BJ)": 2.7, "rev-vdW-DF2": 5.2, "RPBE": 4.7}, "spread_in_decades": 2.5}]}]}, "notes": ["HSE06-D3(BJ)'s values are less sure, since the program warned of the surface after the step (gap may close)."], "states": {"about": "All of these are r²SCAN+rVV10's, unless a key names another method. An atom's number is its place in the cell, and a bonded neighbour is any atom within about 1.3 times the sum of the covalent radii, which at a saddle can be a mere contact. Energies count from the surface before the step, with any arriving gas far away. An imaginary wavenumber is from DFT's curvature along a direction that the optimiser's model gave, so its size is a lower limit. Stiff vibrations are the harmonic ones above 1300 cm⁻¹, of the atoms around the reacting bonds alone. Bader's charges are left out where their basins were doubtful, and on a slab with covalent bonds between like atoms, where their signs can mislead. Löwdin's are on another scale, and are too positive by the electrons that their orbitals miss, as their mean shows. Atoms' moments are Hirshfeld's. A slab's gap and edges are those of the whole thin slab at its k-points, surface states and underside included, so they aren't the material's own. Those points omit Γ, so they can overstate even the slab's gap, and serve only to compare states. Where a molecule has no bound empty level, its LUMO is a state of its box. The dipole is the whole cell's, and is positive where its positive end is on top.", "in_order": [{"state": "the surface before the step", "is": "a minimum", "energy_eV": 0.0, "lengths_Å": {"H145–H146": 4.01, "Ge11–H145": 1.54, "Ge15–H146": 1.54}, "stiff_vibrations_per_cm": [2049, 2056], "bonded_neighbours_Å": {"Ge11": "H145 1.54, P12 2.40, Ge23 2.47, Ge27 2.47", "Ge15": "H146 1.54, Ge27 2.44, Ge31 2.46, Ge16 2.52", "H145": "Ge11 1.54", "H146": "Ge15 1.54"}, "loewdin_charges_e": {"Ge11": 0.18, "Ge15": 0.09, "H145": -0.02, "H146": -0.01, "mean of all atoms": 0.03}, "moments_muB": {"cell": 1.0, "Ge16": 0.53}, "gap_eV": {"r²SCAN+rVV10": 0.69, "HSE06-D3(BJ)": 1.03}, "band_edges_from_the_vacuum_eV": {"r²SCAN+rVV10": {"highest_filled": -5.1, "lowest_empty": -4.41}, "HSE06-D3(BJ)": {"highest_filled": -5.2, "lowest_empty": -4.16}}, "dipole_e_Å": -0.14}, {"state": "the path's start", "is": "a minimum", "energy_eV": 0.0, "lengths_Å": {"H145–H146": 4.01, "Ge11–H145": 1.54, "Ge15–H146": 1.54}}, {"state": "the saddle", "is": "a saddle", "energy_eV": 1.63, "lengths_Å": {"H145–H146": 0.94, "Ge11–H145": 1.93, "Ge15–H146": 1.93}, "angles_deg": {"Ge11–H145–H146": 135, "Ge15–H146–H145": 135}, "imaginary_wavenumber_per_cm": 234, "stiff_vibrations_per_cm": [1484], "bonded_neighbours_Å": {"Ge11": "H145 1.93, P12 2.43, Ge27 2.45, Ge23 2.53", "Ge15": "H146 1.93, Ge27 2.42, Ge16 2.52, Ge31 2.53", "H145": "H146 0.94, Ge11 1.93", "H146": "H145 0.94, Ge15 1.93"}, "loewdin_charges_e": {"Ge11": 0.12, "Ge15": 0.03, "H145": 0.01, "H146": 0.01, "mean of all atoms": 0.03}, "moments_muB": {"cell": 1.0, "Ge16": 0.53}, "gap_eV": {"r²SCAN+rVV10": 0.65, "HSE06-D3(BJ)": 0.99}, "dipole_e_Å": -0.16}, {"state": "the path's end", "is": "a minimum", "energy_eV": 1.38, "lengths_Å": {"H145–H146": 0.75, "Ge11–H145": 3.06, "Ge15–H146": 3.26}, "stiff_vibrations_per_cm": [4345], "bonded_neighbours_Å": {"Ge11": "P12 2.51, Ge27 2.55, Ge23 2.56", "Ge15": "Ge27 2.42, Ge31 2.43, Ge16 2.47", "H145": "H146 0.75", "H146": "H145 0.75"}, "loewdin_charges_e": {"Ge11": -0.01, "Ge15": 0.17, "H145": 0.03, "H146": 0.04, "mean of all atoms": 0.03}, "moments_muB": {"cell": 1.0, "Ge16": 0.45}, "gap_eV": {"r²SCAN+rVV10": 0.48, "HSE06-D3(BJ)": 0.76}, "dipole_e_Å": -0.17}, {"state": "the surface after the step", "is": "a minimum", "bonded_neighbours_Å": {"Ge11": "P12 2.35, Ge27 2.44, Ge23 2.44", "Ge15": "Ge16 2.51, Ge27 2.52, Ge31 2.53"}, "loewdin_charges_e": {"Ge11": 0.17, "Ge15": -0.08, "mean of all atoms": 0.03}, "moments_muB": {"cell": 1.0, "Ge11": 0.25, "Ge8": 0.15, "Ge16": 0.15}, "gap_eV": {"r²SCAN+rVV10": 0.25, "HSE06-D3(BJ)": 0.4}, "band_edges_from_the_vacuum_eV": {"r²SCAN+rVV10": {"highest_filled": -4.67, "lowest_empty": -4.42}, "HSE06-D3(BJ)": {"highest_filled": -4.57, "lowest_empty": -4.17}}, "dipole_e_Å": -0.16}, {"state": "the leaving gas", "is": "a molecule of H₂", "lengths_Å": {"H145–H146": 0.74}, "stiff_vibrations_per_cm": [4432], "bonded_neighbours_Å": {"H145": "H146 0.74", "H146": "H145 0.74"}, "loewdin_charges_e": {"H145": 0.04, "H146": 0.04, "mean of all atoms": 0.04}, "homo_lumo_gap_eV": {"r²SCAN+rVV10": 10.91, "HSE06-D3(BJ)": 11.48}}]}, "structures": {"about": "Positions in Å of the reacting groups and the atoms that hold them, with the vacuum along +z. The slab is periodic in its plane, so two bonded atoms may be printed a cell apart. The minima and saddles are r²SCAN+rVV10's.", "the path's start": "Ge11 8.96 8.00 15.27; P12 11.36 7.98 15.38; Ge15 8.73 12.02 15.32; Ge16 11.24 11.92 15.37; Ge23 8.13 6.02 14.05; Ge27 8.14 10.00 14.07; Ge31 8.12 14.09 14.14; H145 8.50 7.97 16.74; H146 8.20 11.97 16.76", "the saddle": "Ge11 8.95 8.20 15.29; P12 11.37 8.02 15.38; Ge15 8.72 11.85 15.32; Ge16 11.24 11.88 15.31; Ge23 8.10 6.09 14.18; Ge27 8.16 10.01 13.83; Ge31 8.09 14.05 14.24; H145 8.63 9.53 16.65; H146 8.56 10.47 16.65", "the path's end": "Ge11 8.93 7.98 15.73; P12 11.42 7.97 15.40; Ge15 8.83 11.97 14.84; Ge16 11.27 11.90 15.28; Ge23 8.14 6.15 14.14; Ge27 8.09 9.78 14.13; Ge31 8.07 14.17 14.11; H145 8.43 10.29 17.68; H146 8.41 11.00 17.92"}, "run_times": ["relaxations with the learned potential PET-MAD and D3(BJ) (146 atoms): 42 s on 8 vCPUs (AMD EPYC).", "a run of our DFT code that needed more memory, 11 runs (144 to 146 atoms): 442 to 1,218 s each on 16 vCPUs (AMD EPYC, Intel Xeon).", "r²SCAN+rVV10 relaxation in our DFT code, with the learned potential PET-MAD choosing the steps, 6 runs (144 to 146 atoms): 403 to 604 s each on 32 vCPUs (AMD EPYC, Intel Xeon).", "r²SCAN+rVV10 single point in our DFT code, with a search for lower electronic states, 9 runs (144 to 146 atoms): 441 to 804 s each on 16 vCPUs (AMD EPYC).", "search for the step's paths with the learned potential PET-MAD and D3(BJ) (146 atoms): 762 s on 16 vCPUs (AMD EPYC).", "r²SCAN+rVV10 search for saddles and their ends in our DFT code, with the learned potential PET-MAD choosing the steps (146 atoms): 2,236 s on 32 vCPUs (AMD EPYC).", "r²SCAN+rVV10 relaxation of a molecule in our DFT code, with the learned potential PET-MAD choosing the steps (2 atoms): 32 s on 8 vCPUs (Intel Xeon).", "r²SCAN+rVV10 single point of a molecule in our DFT code, with a search for lower electronic states (2 atoms): 36 s on 8 vCPUs (Intel Xeon).", "rev-vdW-DF2 single point of a molecule in our DFT code, with a search for lower electronic states (2 atoms): 20 s on 8 vCPUs (AMD EPYC).", "RPBE single point of a molecule in our DFT code, with a search for lower electronic states (2 atoms): 14 s on 8 vCPUs (AMD EPYC).", "HSE06-D3(BJ) single point of a molecule in our DFT code, with a search for lower electronic states (2 atoms): 21 s on 8 vCPUs (AMD EPYC).", "rev-vdW-DF2 single point in our DFT code, with a search for lower electronic states (146 atoms): 355 s on 16 vCPUs (Intel Xeon).", "RPBE single point in our DFT code, with a search for lower electronic states (146 atoms): 335 s on 16 vCPUs (AMD EPYC).", "HSE06-D3(BJ) single point in our DFT code, with a search for lower electronic states (146 atoms): 34 s on one H200.", "rev-vdW-DF2 single points on 3 structures in our DFT code, with a search for lower electronic states (146 atoms): 1,193 s on 16 vCPUs (AMD EPYC).", "RPBE single points on 3 structures in our DFT code, with a search for lower electronic states (146 atoms): 904 s on 16 vCPUs (Intel Xeon).", "HSE06-D3(BJ) single points on 3 structures in our DFT code, with a search for lower electronic states (146 atoms): 103 s on one H200.", "r²SCAN+rVV10 force constants by finite differences in our DFT code, 4 runs (144 to 146 atoms): 1,914 to 4,966 s each on 32 vCPUs (AMD EPYC, Intel Xeon).", "r²SCAN+rVV10 force constants by finite differences in our DFT code (2 atoms): 42 s on 8 vCPUs (AMD EPYC)."]}